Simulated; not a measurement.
{"formula": "K3Pb2PaS6", "space_group": "C2/m", "property": "refractive index and optical absorption", "method": {"name": "r²SCAN+rVV10 by independent particles, moved to HSE06's gap, without excitons, local fields, phonons or spin–orbit coupling", "program": "dft", "known_error": "In our tests on 54 crystals with direct gaps over 1.2 eV, it missed the refractive index measured below the gap by 3% on average, while Abbe numbers were about a quarter too high, and absorption near the edge was often only half the measured."}, "notes": ["If p, d or f levels of Pb and Pa form a band edge, spin–orbit coupling mixes them, which can brighten a weak or forbidden transition, though not one that parity forbids, and can shrink the spread between polarisations. r²SCAN+rVV10 misplaces the f levels of Pa, so the transitions from or to them are unreliable.", "The onsets share the error of HSE06's gap. In our three tests on gaps that end in an empty f level, HSE06 without spin–orbit coupling lay 0 to 1.1 eV above the measured optical gap.", "Coordinates of k are in the reciprocal axes of the conventional cell.", "The remaining notes are on the crystal's structure and ground state.", "Few compounds of Pa have been made, so a missing competing phase is likelier than usual.", "Without spin–orbit coupling, the gap in r²SCAN+rVV10 of a compound of Pb, Bi or Po can be far wider than the real one, as it is in PbTe and Bi₂Te₃.", "With spin–orbit coupling a gap in r²SCAN+rVV10 is usually too narrow, so it needn't be nearer the real one than the gap without."], "caution": "Some of these results are doubtful; see the notes after them.", "structure": {"cell": {"a": 7.301, "b": 12.615, "c": 7.555, "beta": 108.76}, "sites": [["K", "2a", 0, 0, 0], ["K", "4g", 0, 0.3242, 0], ["Pb", "4h", 0, 0.1653, 0.5], ["Pa", "2d", 0, 0.5, 0.5], ["S", "4i", 0.2698, 0, 0.712], ["S", "8j", 0.2214, 0.3485, 0.7102]], "relaxed_in": "r²SCAN+rVV10", "starting_structure": "a calculated one from the Alexandria database"}, "values": {"refractive_index_at_long_wavelengths": 2.36, "electronic_permittivity": 5.57, "refractive_index_at_589_nm": 2.5, "refractive_index_at_589_nm_by_polarisation": {"perpendicular to the ab plane": 2.31, "along b": 2.59, "along a": 2.6}, "birefringence_at_long_wavelengths": 0.221, "birefringence_at_589_nm": 0.288, "abbe_number": 12, "onset_of_direct_absorption_at_1_per_μm_eV": 3.19, "onset_above_band_gap_eV": 0.5, "onset_of_direct_absorption_at_10_per_μm_eV": 3.54, "direct_absorption_at_589_nm_per_μm": 0, "efficiency_of_an_ideal_solar_cell_0.5_μm_thick_by_direct_absorption_percent": 3.0}, "ground_state": {"method": "r²SCAN+rVV10", "program": "dft", "energy_above_hull_meV_per_atom": 0, "magnetic_order": "none"}, "notes_on_the_results": {"notes": ["Every transition is moved up by 0.89 eV, which makes the least direct gap 2.76 eV, as in HSE06. The band gap in HSE06 is 2.68 eV, and without phonons nothing is absorbed between the two.", "The transition across r²SCAN+rVV10's least direct gap, at the zone-boundary point k = (0, 0, 0.5), is forbidden or nearly so: its Kane energy 2|p|²/m is under 0.01 eV. The first transition at that point whose mean Kane energy is 1 eV or more lies 2.09 eV higher.", "Direct absorption that is under 1 per μm, but can still matter in a thick piece, begins at the least direct gap of 2.76 eV.", "Some polarisation reaches 1 per μm at 3.16 eV, and at 3.49 eV all of them do, a spread of 0.33 eV. The first polarisation lies along a and the last perpendicular to the ab plane, 87° apart.", "Up to 10 eV, the mean ε₂, smoothed by 0.1 eV, has peaks of 4.0 at 4.0 eV, 9.1 at 5.0 eV and 11 at 6.0 eV.", "Sunlight (AM1.5G) offers 4.2 mA/cm² above the band gap of 2.68 eV, of which a film 500 nm thick on a mirror, with no reflection at its front, absorbs 1.4 by direct transitions. With only the radiative loss of a perfect absorber with that gap, a film's efficiency would be 3.0%.", "Spin–orbit coupling, which is left out, narrows the least direct gap by 0.12 eV, and may move the onsets by as much. The Abbe number would be lower, with the edge so near to blue light."]}, "run_times": {"this_property": ["HSE06 single point with band energies (12 atoms, 30 k-points, bands at 5 k-points): 2.2 min on 16 vCPUs (Intel Xeon).", "r²SCAN+rVV10 single point with independent-particle optics (12 atoms, 60 k-points, 30-point k-mesh for the optics, 124 bands, k·p interpolation between the k-points): 60 s on 4 vCPUs (Intel Xeon).", "r²SCAN+rVV10 single point with independent-particle optics (12 atoms, 60 k-points, 1 k-point for the optics, 35 empty bands): 36 s on 4 vCPUs (Intel Xeon).", "Together these used 41 vCPU-minutes."]}}